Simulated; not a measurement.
{"material": "amorphous SiO₂/largely crystalline HfO₂ with an oxide layer of 75% Rb and 25% Nb", "family": "dipole layers between amorphous silica and largely crystalline hafnia", "design": {"dopant": "Nb", "codopant": "Rb", "share": 75}, "added_cations_1e14_per_cm2": {"Nb": 1.81, "Rb": 5.44}, "method": "Learned potentials made this structure. NEP89 quenched the two films, and PET-MAD relaxed them, and then, with every mass set to 25 u, melted the middle of the stack at 5000 K, held it at 3200 K for 4.5 ps, cooled it to 1400 K in 9 ps and then to 100 K, and relaxed it. r²SCAN at 500 eV (PAW, Γ point, dipole correction) then relaxed it for up to 12 steps, towards 0.12 eV/Å. Atoms tagged 0 stayed where the potentials put them, and those tagged 2 moved as one body. The undoped stacks' and crystalline oxides' values were calculated beforehand in the DFT code, with the same PAW files. A threshold shift is the vacuum step of a blank, which is the same stack with a layer of HfO₂, less this stack's.", "check_against_measurements": "This method missed its check: for six elements, differences between mean shifts were 0.32 V off, where 0.25 was allowed and predicting no change gives 0.44. That supports a large change's direction, and not its size. The other quantities are unchecked. No measured shift was compared for Nb. No measured shift was compared for Rb.", "limits": "There is no silicon channel, gate metal or fixed charge, and the layer was put at the interface by hand. The potentials have no explicit long-range electrostatics. PET-MAD's energies favour large dipoles more than r²SCAN's do, so it probably exaggerates differences between layers. The slab's free faces can set its gap. The melt's height is fixed by an assumed volume for each oxide, which the added thickness mostly repeats.", "note": "This is one small glass. Its step scatters from glass to glass by 0.6 to 1.2 V, depending on the layer, so only the mean of many is a prediction. A state's shares are as the DFT code divides it among the atoms, and another division would give other shares.", "zero_of_the_shifts": "The blank only adds HfO₂ to HfO₂, which should shift nothing, yet its vacuum step lies 0.26 ± 0.05 V from that of the stack with no layer, for an unknown cause. So the zero of these shifts is unsure by about that much, and those from the blank were mostly more negative than the measured ones.", "threshold_shift_of_all_cells_V": {"mean": -1.664, "standard_error": 0.115, "cells": 126, "mean_from_the_stack_with_no_layer": -1.396}, "r2SCAN": {"vacuum_step_hafnia_less_silica_eV": 0.05, "slab_gap_eV": 3.649, "highest_filled_state_shares": {"O": 0.96, "Si": 0.0, "Hf": 0.03, "Rb": 0.0, "Nb": 0.01}, "lowest_empty_state_shares": {"O": 0.55, "Si": 0.11, "Hf": 0.07, "Rb": 0.2, "Nb": 0.08}, "threshold_shift_V": -1.676, "largest_force_left_eV_per_angstrom": 0.098, "dopants": {"Nb": {"effective_coordination_number": 4.62, "oxygen_bond_angstrom": 1.909, "share_of_its_oxygens_on_Si": 0.2, "share_of_its_oxygens_on_Hf": 0.6}, "Rb": {"effective_coordination_number": 6.02, "oxygen_bond_angstrom": 2.933, "share_of_its_oxygens_on_Si": 0.43, "share_of_its_oxygens_on_Hf": 0.5}}, "Si_O_Si_bridges": 46, "oxygens_on_one_Si": 4, "O_O_bonds": 0}, "structure_from_the_learned_potentials": {"cell_angstrom": [10.5, 10.5, 30.0], "elements": "O Si O O O O O O O O O O O Si Si Si O O Si Si O O O O Si Si O Si Si O Si O Si O O O O Si O Si Si O O O Si O O O O O Si O O O O O O O Si O Si O Si O O Si Si Si Si O O O O Hf O O O Hf O O O Hf O O Hf O O Hf Hf O O Hf O O O O Hf O O O O Hf Hf O Hf O Hf Hf O Hf O O O Hf O O Hf O O Hf O O O Hf Hf O Hf O O O O Hf Hf O O Hf O O O O O Hf O O O Rb Nb Rb O Rb O Rb Rb O O Nb O Rb O O", "tags": "1001100011101111001100100000111001101100011111010110100111100001110011001211212221112211222111111221212222212112122211212211211122122112211122211111111111111111", "positions_angstrom": [[7.336, 9.106, 12.255], [8.002, 7.991, 6.319], [7.133, 3.147, 7.69], [8.024, 6.472, 9.743], [1.262, 6.492, 11.031], [8.863, 3.274, 5.782], [6.727, 7.056, 5.932], [1.797, 2.548, 8.769], [9.565, 7.505, 12.216], [3.396, 7.832, 10.258], [2.59, 8.831, 14.487], [3.029, 1.208, 6.855], [9.874, 10.152, 12.356], [5.945, 10.054, 12.194], [9.82, 3.439, 11.983], [1.598, 7.676, 15.063], [7.755, 9.486, 5.657], [6.931, 1.698, 5.433], [4.878, 4.857, 11.782], [3.17, 10.225, 13.809], [6.109, 5.636, 8.065], [7.339, 0.576, 7.794], [10.327, 3.464, 10.451], [2.779, 5.827, 8.671], [5.842, 5.8, 6.478], [6.678, 1.872, 8.56], [9.803, 2.257, 8.238], [6.895, 0.259, 6.235], [4.58, 8.821, 9.679], [1.028, 6.853, 13.748], [0.312, 6.46, 12.361], [10.271, 7.116, 8.45], [10.006, 3.238, 6.919], [2.009, 0.171, 12.632], [5.488, 3.322, 11.598], [5.298, 10.439, 6.237], [5.884, 5.696, 10.787], [6.832, 2.429, 11.586], [10.113, 4.796, 7.365], [2.876, 5.554, 7.071], [8.895, 7.682, 9.109], [7.185, 2.001, 10.069], [8.191, 3.2, 12.167], [5.21, 9.854, 10.766], [8.933, 8.961, 11.792], [0.149, 2.203, 12.714], [8.03, 8.326, 7.904], [3.42, 5.128, 11.078], [1.516, 6.285, 6.486], [8.592, 7.38, 15.019], [0.58, 0.713, 12.063], [4.183, 9.732, 8.403], [6.52, 1.068, 12.416], [0.881, 2.665, 6.27], [4.234, 6.1, 6.347], [9.064, 8.888, 10.176], [3.327, 0.898, 14.833], [4.718, 9.787, 13.247], [2.705, 6.33, 10.231], [3.01, 3.944, 6.877], [10.464, 6.344, 7.026], [6.355, 4.455, 5.663], [4.367, 0.51, 7.44], [10.182, 4.924, 12.595], [0.565, 0.971, 10.441], [6.421, 6.382, 9.449], [2.219, 2.569, 7.189], [7.271, 3.165, 6.077], [0.367, 2.271, 9.478], [5.791, 7.847, 9.285], [9.401, 7.14, 6.02], [5.075, 1.674, 8.343], [7.507, 7.23, 20.914], [9.238, 10.067, 24.139], [4.128, 4.701, 20.682], [5.848, 7.202, 18.978], [5.738, 8.604, 22.746], [9.255, 5.821, 20.421], [2.238, 0.826, 22.559], [2.239, 3.352, 22.747], [7.489, 0.861, 24.515], [7.536, 3.213, 19.393], [7.54, 9.983, 20.472], [0.444, 4.663, 20.717], [7.487, 7.485, 23.035], [3.986, 6.111, 24.507], [1.028, 6.374, 18.575], [4.088, 8.394, 19.295], [2.238, 10.069, 24.14], [3.989, 8.919, 24.567], [9.236, 0.821, 22.556], [5.831, 5.828, 20.454], [5.831, 1.939, 18.867], [9.073, 7.153, 18.892], [2.256, 9.19, 18.81], [3.744, 4.105, 17.188], [9.285, 0.537, 20.366], [3.988, 0.861, 24.51], [2.238, 8.602, 22.748], [5.938, 4.43, 18.865], [5.739, 6.078, 22.554], [0.451, 3.22, 19.229], [3.988, 2.236, 23.04], [9.238, 3.347, 22.751], [5.738, 4.82, 24.136], [7.485, 3.671, 24.565], [3.987, 7.487, 23.037], [2.202, 0.5, 20.39], [7.487, 8.919, 24.562], [4.183, 3.322, 19.166], [3.937, 7.251, 20.949], [0.489, 3.668, 24.565], [7.539, 4.674, 20.805], [5.739, 10.07, 24.139], [9.24, 8.598, 22.747], [0.485, 6.109, 24.515], [0.397, 8.318, 19.102], [3.402, 6.497, 18.603], [9.242, 6.071, 22.554], [2.253, 5.835, 20.428], [2.232, 6.075, 22.556], [3.989, 3.67, 24.565], [9.21, 1.906, 18.892], [7.463, 8.478, 19.09], [0.488, 7.482, 23.041], [0.914, 3.976, 17.147], [5.689, 0.569, 20.39], [2.393, 6.471, 15.847], [0.489, 8.918, 24.567], [7.488, 6.112, 24.507], [7.489, 1.946, 20.93], [2.238, 4.819, 24.138], [7.487, 2.234, 23.041], [0.527, 7.255, 20.879], [2.064, 1.725, 18.85], [0.488, 2.233, 23.039], [5.738, 3.353, 22.745], [9.162, 4.377, 18.877], [4.904, 5.232, 13.302], [0.453, 1.931, 20.889], [5.741, 0.827, 22.558], [9.238, 4.818, 24.139], [0.486, 0.859, 24.511], [0.51, 8.309, 16.109], [0.457, 9.888, 20.528], [2.864, 3.562, 14.294], [8.949, 8.752, 16.126], [5.478, 6.349, 16.275], [2.29, 4.191, 19.23], [7.432, 6.1, 13.071], [7.3, 8.576, 17.07], [5.934, 0.492, 16.203], [9.22, 5.044, 16.198], [9.398, 9.596, 18.488], [3.942, 9.94, 20.684], [2.27, 5.291, 17.402], [8.793, 10.296, 15.283], [1.016, 0.777, 16.449], [4.01, 1.968, 20.794], [5.6, 9.696, 18.837]]}, "structure_after_r2SCAN": {"cell_angstrom": [10.5, 10.5, 30.0], "elements": "O Si O O O O O O O O O O O Si Si Si O O Si Si O O O O Si Si O Si Si O Si O Si O O O O Si O Si Si O O O Si O O O O O Si O O O O O O O Si O Si O Si O O Si Si Si Si O O O O Hf O O O Hf O O O Hf O O Hf O O Hf Hf O O Hf O O O O Hf O O O O Hf Hf O Hf O Hf Hf O Hf O O O Hf O O Hf O O Hf O O O Hf Hf O Hf O O O O Hf Hf O O Hf O O O O O Hf O O O Rb Nb Rb O Rb O Rb Rb O O Nb O Rb O O", "tags": "1001100011101111001100100000111001101100011111010110100111100001110011001211212221112211222111111221212222212112122211212211211122122112211122211111111111111111", "positions_angstrom": [[7.345, 9.067, 12.205], [8.002, 7.991, 6.319], [7.133, 3.147, 7.69], [8.05, 6.442, 9.694], [1.299, 6.424, 10.986], [8.863, 3.274, 5.782], [6.727, 7.056, 5.932], [1.797, 2.548, 8.769], [9.529, 7.356, 12.006], [3.42, 7.832, 10.253], [2.615, 8.874, 14.366], [3.029, 1.208, 6.855], [9.936, 10.036, 12.341], [5.987, 10.031, 12.15], [9.85, 3.389, 11.985], [1.621, 7.731, 14.931], [7.755, 9.486, 5.657], [6.931, 1.698, 5.433], [4.944, 4.883, 11.794], [3.212, 10.243, 13.69], [6.109, 5.636, 8.065], [7.339, 0.576, 7.794], [10.353, 3.438, 10.453], [2.779, 5.827, 8.671], [5.842, 5.8, 6.478], [6.678, 1.872, 8.56], [9.803, 2.257, 8.238], [6.895, 0.259, 6.235], [4.602, 8.821, 9.672], [0.994, 6.94, 13.629], [0.317, 6.412, 12.283], [10.271, 7.116, 8.45], [10.006, 3.238, 6.919], [2.054, 0.155, 12.504], [5.52, 3.328, 11.666], [5.298, 10.439, 6.237], [5.974, 5.679, 10.804], [6.85, 2.421, 11.594], [10.113, 4.796, 7.365], [2.876, 5.554, 7.071], [8.895, 7.682, 9.109], [7.175, 2.019, 10.063], [8.221, 3.177, 12.148], [5.249, 9.879, 10.715], [8.943, 8.877, 11.787], [0.155, 2.123, 12.679], [8.03, 8.326, 7.904], [3.5, 5.134, 11.058], [1.516, 6.285, 6.486], [8.799, 7.952, 14.505], [0.585, 0.645, 12.01], [4.183, 9.732, 8.403], [6.557, 1.043, 12.393], [0.881, 2.665, 6.27], [4.234, 6.1, 6.347], [9.04, 8.903, 10.156], [3.382, 0.949, 14.67], [4.751, 9.75, 13.175], [2.75, 6.321, 10.227], [3.01, 3.944, 6.877], [10.464, 6.344, 7.026], [6.355, 4.455, 5.663], [4.367, 0.51, 7.44], [10.245, 4.865, 12.599], [0.526, 0.924, 10.392], [6.448, 6.372, 9.45], [2.219, 2.569, 7.189], [7.271, 3.165, 6.077], [0.367, 2.25, 9.469], [5.805, 7.833, 9.292], [9.401, 7.14, 6.02], [5.075, 1.674, 8.343], [7.636, 7.3, 20.61], [9.383, 10.129, 23.846], [4.264, 4.761, 20.394], [5.968, 7.261, 18.678], [5.882, 8.666, 22.453], [9.392, 5.892, 20.148], [2.383, 0.889, 22.266], [2.384, 3.414, 22.455], [7.633, 0.923, 24.222], [7.668, 3.287, 19.114], [7.696, 10.045, 20.147], [0.577, 4.73, 20.441], [7.632, 7.547, 22.743], [4.131, 6.173, 24.214], [1.11, 6.402, 18.249], [4.213, 8.46, 19.012], [2.383, 10.131, 23.848], [4.134, 8.981, 24.274], [9.381, 0.883, 22.263], [5.961, 5.888, 20.165], [5.967, 2.0, 18.589], [9.192, 7.214, 18.61], [2.397, 9.256, 18.506], [3.87, 4.139, 16.914], [9.415, 0.624, 20.115], [4.133, 0.923, 24.218], [2.383, 8.664, 22.455], [6.074, 4.496, 18.577], [5.884, 6.14, 22.261], [0.579, 3.29, 18.97], [4.133, 2.298, 22.747], [9.383, 3.409, 22.458], [5.883, 4.882, 23.843], [7.63, 3.733, 24.273], [4.131, 7.55, 22.744], [2.333, 0.546, 20.1], [7.632, 8.981, 24.27], [4.311, 3.373, 18.906], [4.078, 7.307, 20.654], [0.634, 3.73, 24.273], [7.671, 4.734, 20.525], [5.884, 10.132, 23.846], [9.384, 8.66, 22.455], [0.63, 6.171, 24.223], [0.531, 8.376, 18.727], [3.499, 6.566, 18.318], [9.386, 6.133, 22.262], [2.379, 5.911, 20.153], [2.377, 6.138, 22.264], [4.133, 3.732, 24.272], [9.362, 1.964, 18.623], [7.58, 8.531, 18.79], [0.632, 7.544, 22.748], [1.02, 4.004, 16.871], [5.828, 0.629, 20.106], [2.457, 6.511, 15.617], [0.633, 8.98, 24.274], [7.632, 6.174, 24.214], [7.627, 2.006, 20.64], [2.382, 4.882, 23.846], [7.632, 2.296, 22.748], [0.683, 7.327, 20.553], [2.241, 1.798, 18.582], [0.633, 2.295, 22.747], [5.883, 3.415, 22.452], [9.3, 4.444, 18.615], [4.958, 5.307, 13.298], [0.607, 1.986, 20.604], [5.885, 0.889, 22.266], [9.383, 4.881, 23.846], [0.631, 0.921, 24.218], [0.566, 8.362, 16.009], [0.559, 9.95, 20.157], [2.887, 3.554, 14.134], [9.034, 9.089, 15.891], [5.463, 6.452, 16.041], [2.419, 4.259, 18.961], [7.523, 6.029, 13.219], [7.401, 8.598, 16.736], [5.957, 0.641, 16.019], [9.455, 5.665, 16.252], [9.519, 9.623, 18.064], [4.081, 9.996, 20.399], [2.386, 5.302, 17.15], [8.872, 10.741, 15.27], [1.072, 0.984, 16.254], [4.158, 2.02, 20.512], [5.734, 9.758, 18.547]]}, "run_times": ["melt and quench of 2 cells with the learned potential PET-MAD, 64 runs (160 atoms): 2,134 to 6,205 s each on 4 vCPUs (AMD EPYC, Intel Xeon).", "r²SCAN relaxation, 126 runs (160 atoms): 122 to 906 s each on 16 vCPUs (AMD EPYC, Intel Xeon).", "HSE06 single point, 4 runs (160 atoms): 405 to 897 s each on 16 vCPUs (AMD EPYC, Intel Xeon)."]}